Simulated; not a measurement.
{"formula": "CsAuI2Br2", "space_group": "P2_1/c", "property": "band gap", "method": {"name": "HSE06, without phonons or spin–orbit coupling, but for the values that name the coupling", "program": "dft", "known_error": "In our one test on a compound with trivalent Cu, Ag or Au, the mixed-valent AgO, HSE06's gap was a few tenths of an eV narrower than the measured one, though it often overstates other metals' gaps between d levels."}, "notes": ["HSE06's band edges were sought on its k-mesh, at points where the ground state's bands lie at or near their edges, and where its own levels pointed to a narrower gap. So a place that symmetry doesn't fix is usually taken from those bands, and is only rough.", "The change that spin–orbit coupling makes to the gap is from HSE06 made self-consistent with it.", "Coordinates of k are in the reciprocal axes of the conventional cell."], "values": {"band_gap_eV": 1.67, "gap_type": "indirect", "valence_top_at": "near k = (0.25, 0.4, 0.28)", "conduction_bottom_at": "Γ", "least_direct_gap_eV": 1.75, "least_direct_gap_at": "Γ", "band_gap_with_spin_orbit_eV": 1.52, "least_direct_gap_with_spin_orbit_eV": 1.61}, "structure": {"cell": {"a": 7.645, "b": 6.5, "c": 10.535, "beta": 119.97}, "sites": [["Cs", "2a", 0, 0, 0], ["Au", "2d", 0.5, 0, 0.5], ["I", "4e", 0.4482, 0.1845, 0.8231], ["Br", "4e", 0.1312, 0.524, 0.8876]], "relaxed_in": "r²SCAN+rVV10", "starting_structure": "a calculated one, made by putting other elements into a structure from the Materials Project or the Crystallography Open Database and relaxing it with the learned potential PET-OMat"}, "ground_state": {"method": "r²SCAN+rVV10", "program": "dft", "energy_above_hull_meV_per_atom": 7, "band_gap_eV": 1.12, "band_gap_with_spin_orbit_eV": 0.98, "magnetic_order": "none"}, "notes_on_the_results": {"notes": ["In hindsight, the test on AgO probably shows no error of HSE06's."]}, "run_times": {"this_property": ["HSE06 single point with band energies (12 atoms, 36 k-points, bands at 6 k-points): 38 s on 32 vCPUs (Intel Xeon).", "HSE06 single point with band energies (12 atoms, 12 k-points, bands at 2 k-points): 10 s on 16 vCPUs (AMD EPYC).", "HSE06+SOC single point with band energies (12 atoms, 12 k-points, bands at 2 k-points): 84 s on 32 vCPUs (Intel Xeon).", "Together these used 68 vCPU-minutes."]}}